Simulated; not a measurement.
{"formula": "AgCuO2", "space_group": "C2/m", "property": "point defect", "of": {"defect": "Ag vacancy"}, "method": {"name": "r²SCAN supercell at one k-point, searched from several starting structures in PBEsol, corrected for its size, and set against HSE06's band edges", "program": "VASP 6.6.1, with our DFT code for the band edges and the permittivity, and pydefect 0.10.1 for the correction", "known_error": "This sort of defect wasn't checked systematically, but donors' levels deeper than 0.1 eV were 0.4 eV from measured ones on average, and anion vacancies' 0.6 eV; formation energies were 0.5 eV off for Schottky and Frenkel pairs, nearly all in halides, and a like calculation of neutral oxygen vacancies was 0.8 eV off; those tests had no host whose gap r²SCAN closes."}, "notes": ["Charges from +1 to −3 were calculated, in a supercell of 80 atoms whose images lie 10.2 Å apart. There, at one mean-value k-point, away from Γ, VASP relaxed 16 defect structures with PBEsol, and then, with r²SCAN, the best at each charge that the defect held. A relaxation stops, often at its first step in the second functional, once it is predicted to gain under 4 meV more in the first or 8 meV in the second, and that gain is counted. One that runs out of steps may have up to 50 meV left. The size correction (after Kumagai and Oba) uses a static permittivity of 6 to 22 by axis, from our DFT code's perturbation theory with r²SCAN. That functional gives this crystal next to no gap, so the permittivity is a rough one, from a coarse k-mesh that avoids the points of high symmetry, and with the response to a field in HSE06.", "The remaining notes are on the crystal's structure and ground state.", "A real form can lie above another if it is made at high pressure or temperature. DFT can also misrank two forms, as r²SCAN puts rutile above anatase, and hcp Co above bcc.", "r²SCAN binds monovalent Cu in oxides too weakly against divalent Cu and the metal, by about 0.1 eV for each Cu atom in our test against measurement. So it makes Cu₂O unstable against CuO and Cu, though the real one is stable."], "caution": "Some of these results are doubtful; see the notes after them.", "values": {"host_band_gap_eV": 0.89, "stable_charges": [0, -1], "transition_levels": [{"charges": "0/-1", "above_valence_band_eV": 0.1, "below_conduction_band_eV": 0.79, "kind": "shallow acceptor"}], "formation_energy_with_fermi_level_at_valence_band_top_eV": {"0": 1.48, "-1": 1.57}, "formation_energy_with_fermi_level_in_mid_gap_eV": 1.13, "growth_for_these_energies": {"chemical_potentials_from_elements_at_0_K_eV": {"Ag": -0.06}, "in_equilibrium_with": ["solid CuO from the Materials Project", "solid Ag₂Cu₂O₃ from the Materials Project"]}}, "structure": {"cell": {"a": 6.18, "b": 2.781, "c": 5.909, "beta": 108.84}, "sites": [["Ag", "2a", 0, 0, 0], ["Cu", "2d", 0, 0.5, 0.5], ["O", "4i", 0.1324, 0, 0.7047]], "relaxed_in": "r²SCAN", "starting_structure": "a measured one from the Crystallography Open Database"}, "ground_state": {"method": "r²SCAN", "program": "our DFT code", "energy_above_hull_meV_per_atom": 28, "magnetic_order": "none"}, "notes_on_the_results": {"notes": ["Aligned by the mean electrostatic potential, HSE06's valence-band top lies 0.77 eV below r²SCAN's, and its conduction-band bottom 0.18 eV above r²SCAN's, whose bands overlap by 0.06 eV with the supercell's settings. Since its bands meet or nearly do, r²SCAN's edges needn't be the same states as HSE06's, so whatever rests on them is rough. Unless it is said below, a deep level stays put while those edges move, so its depth changes by that edge's shift.", "The level (0/−1) is shallow: no deeper state of its hole was found by a search that began in PBEsol, and a hydrogen-like model with a calculated band mass of 1.1 free-electron masses binds it by roughly 0.1 eV.", "At a charge of −1, its 2 nearest O (at first 2.15 Å away) move about 0.25 Å outwards.", "By these energies the crystal can't form from O₂ at 1000 K and 1 bar (−1.10 eV for O), so the growth that needs the least of that gas is taken, whether or not it is the best.", "With so narrow a gap in r²SCAN the bands are far from parabolic, so the band mass is rough, and so is a shallow level's depth.", "The remaining notes are on the crystal's structure and ground state.", "The crystal lies 28 meV per atom above another structure of this formula, in space group P6_3/mmc.", "The ground state's bands, in r²SCAN, touch or overlap only slightly, and that functional can close a real gap."]}, "run_times": {"this_property": ["Our DFT code, r²SCAN single point (4 atoms, 192 k-points): 5 s on 4 vCPUs (AMD EPYC).", "Our DFT code, r²SCAN single point (4 atoms, 4,608 k-points): 12 s on 16 vCPUs (AMD EPYC).", "Our DFT code, HSE06 single point with band energies (4 atoms, 300 k-points, bands at 6 k-points): 68 s on 16 vCPUs (AMD EPYC).", "Our DFT code, HSE06 single point (4 atoms, 300 k-points): 33 s on 16 vCPUs (AMD EPYC).", "Our DFT code, r²SCAN single point with band energies (4 atoms, 432 k-points, bands at 4 k-points): 7 s on 4 vCPUs (AMD EPYC).", "Our DFT code, r²SCAN DFPT permittivity and Born charges with their ground state, stopped by an error (4 atoms, 192 k-points): 44 s on 16 vCPUs (AMD EPYC).", "Our DFT code, HSE06 DFPT permittivity and Born charges with their ground state (4 atoms, 192 k-points): 8.1 min on 16 vCPUs (AMD EPYC).", "Our DFT code, r²SCAN DFPT Γ-point phonons with their ground state (4 atoms, 192 k-points): 5.2 min on 4 vCPUs (AMD EPYC).", "pydefect, finite-size charge corrections, 15 runs: 2 to 3 s each on 4 vCPUs (Intel Xeon), summing to 33 s.", "Its runs, timed or not, include those on the perfect crystal, and any on an element, but not those behind its hull of competing phases."]}}